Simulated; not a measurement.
{"formula": "Si3P4", "space_group": "P-43m", "property": "point defect", "of": {"defect": "B on Si's site"}, "method": {"name": "DD-RSH-CAM supercell at one k-point, with the atoms held where r²SCAN left them after a search in PBEsol, and corrected for its size", "program": "VASP 6.6.1, with our DFT code for the band gap and the permittivities, and pydefect 0.10.1 for the correction", "known_error": "Four deep acceptors' levels were 0.4 to 1.2 eV deeper than measured."}, "notes": ["Charges from +1 to −1 were calculated, in a supercell of 56 atoms whose images lie 10.2 Å apart. There, at one mean-value k-point, away from Γ, VASP relaxed eight defect structures with PBEsol, and then, with r²SCAN, the best at each charge that the defect held. A relaxation stops, often at its first step in the second functional, once it is predicted to gain under 4 meV more in the first or 8 meV in the second, and that gain is counted. One that runs out of steps may have up to 50 meV left. The size correction (after Kumagai and Oba) uses a static permittivity of 13.1.", "Only the nearest neighbours are listed, so longer bonds may be left out."], "caution": "Some of these results are doubtful; see the notes after them.", "values": {"host_band_gap_eV": 0.92, "stable_charges": [0, -1], "transition_levels": [{"charges": "0/-1", "above_valence_band_eV": 0.33, "below_conduction_band_eV": 0.59}]}, "structure": {"cell": {"a": 5.083}, "sites": [["Si", "3c", 0, 0.5, 0.5], ["P", "4e", 0.2274, 0.2274, 0.2274]], "relaxed_in": "r²SCAN", "starting_structure": "a calculated one from the Alexandria database"}, "ground_state": {"method": "r²SCAN", "program": "our DFT code", "energy_above_hull_meV_per_atom": 31, "magnetic_order": "none"}, "notes_on_the_results": {"notes": ["VASP then ran DD-RSH-CAM on two of the defect's structures and on the perfect cell, with the atoms held. Those are the states that were stable in r²SCAN or might become so, and the hybrid hasn't tested any other charge. The valence-band top is the perfect cell's highest level, moved by r²SCAN's step from its k-point to the true top, and the gap of 0.9 eV is DD-RSH-CAM's by our DFT code. DD-RSH-CAM's share of exact exchange falls from 100% at short range to 9% at long range, which is the inverse of the crystal's electronic permittivity, and is half way between at 0.4 Å.", "As the Fermi level rises through the gap, the defect's charge goes from 0 to −1. (0/−1) lies 0.33 eV above the valence-band top and 0.59 eV below the conduction-band bottom. No positive state was found to be stable in the gap.", "Counting from the valence-band top, the study from r²SCAN's energies, in HSE06's gap of 1.0 eV, has (0/−1) at 0.14 eV. That puts (0/−1) 0.88 eV below HSE06's conduction-band bottom. Not all of that study's levels are settled.", "At a charge of −1, it has 4 P at 2.05 Å, where Si had 4 P at 2.27 Å. At a charge of 0, with one unpaired electron and 45% of the atoms' spin on one P, it has 4 P at 2.04 Å, where Si had 4 P at 2.27 Å.", "The remaining notes are on the crystal's structure and ground state.", "At its size, the gap in r²SCAN is typically 20 to 40% too narrow, by our tests, and can be under half the real one."]}, "run_times": {"this_property": ["Our DFT code, r²SCAN DFPT permittivity and Born charges with their ground state (7 atoms, 500 k-points, 14×14×14 k-mesh for the density and further k-points of its own for the field's response): 37 s on 4 vCPUs (Intel Xeon 6975P-C).", "Our DFT code, RPA@r²SCAN dielectric matrix at one q-point with its ground state (7 atoms, 4 k-points, 1,178 empty bands, 150 eV screening cutoff): 11 s on 16 vCPUs (AMD EPYC).", "Our DFT code, DD-RSH-CAM single point (7 atoms, 108 k-points): 13 s on 16 vCPUs (Intel Xeon).", "Our DFT code, DD-RSH-CAM's screened stand-in single point with band energies (7 atoms, 108 k-points, bands at 2 k-points): 31 s on 16 vCPUs (AMD EPYC).", "Our DFT code, r²SCAN single point (7 atoms, 5×5×5 k-mesh): 3 s on 4 vCPUs (Intel Xeon 6975P-C).", "Our DFT code, HSE06 single point with band energies (7 atoms, 108 k-points, bands at 2 k-points): 15 s on 16 vCPUs (AMD EPYC).", "Our DFT code, r²SCAN single point with band energies (7 atoms, 128 k-points, bands at 4 k-points): 4 s on 4 vCPUs (AMD EPYC).", "Our DFT code, r²SCAN DFPT Γ-point phonons, permittivity and Born charges with their ground state (7 atoms, 500 k-points, 14×14×14 k-mesh for the density and further k-points of its own for the field's response): 45 s on 16 vCPUs (AMD EPYC).", "pydefect, finite-size charge corrections, 8 runs: 2 to 3 s each on 4 vCPUs, summing to 17 s.", "Its runs, timed or not, include those on the perfect crystal, and the semilocal search for the defect's structures."]}}